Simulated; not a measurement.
{"material": "In₀.₁₂₅Al₀.₈₇₅N/Al₀.₂₅Ga₀.₇₅N on ZnO(0001)", "family": "junctions of wurtzite nitrides and oxides", "design": {"substrate": "ZnO", "face": "0001", "first": "In0.125Al0.875N", "second": "Al0.25Ga0.75N"}, "junction": "In₀.₁₂₅Al₀.₈₇₅N/Al₀.₂₅Ga₀.₇₅N on ZnO(0001)", "substrate": "ZnO", "face": "0001", "method": "VASP. Each layer is strained to the substrate's lattice and relaxed in r²SCAN+rVV10. Its band edges are HSE06's, plus the shift that spin–orbit coupling gives the valence edge in r²SCAN. A superlattice of the two, relaxed in r²SCAN, lines them up. An alloy's conduction edge is the centre of its lowest unfolded valley.", "check_against_measurements": {"summary": "Against ten measured wurtzite junctions, all with GaN or ZnO as one side, changes in the barrier for holes were worse than predicting none. That comes from ScAlN on GaN, which missed a second-hand value (Jin et al., 2020, as quoted by Lonergan et al., 2026) by 0.79 eV. Our DFT code gives the same barrier within 0.01, and the cause is unchecked. Scandium was left out of these rules after that was seen. The other nine missed by 0.07 on average, where their measured barriers average only 0.11 and none is over 0.25, so they miss the bar too. Of four barriers for electrons, two came out at about half the measured value, and one at over twice it. Larger barriers are unchecked, and the gaps weren't scored.", "properties": {"barrier for electrons": {"bar": "missed, with only four measured junctions against the six needed, which were 0.18 eV off on barriers that average 0.33", "least_change_taken_as_resolved": "0.35 eV"}, "barrier for holes": {"bar": "missed, with an error in a change of 0.25 eV, or 0.09 without one junction with scandium, where predicting no change has 0.17 and the bar is half of that", "least_change_taken_as_resolved": "0.35 eV"}}, "failed": {"barrier for holes, counting one junction with scandium, which was then left out of the family": "an error in a change of 0.25 eV, against a bar of 0.09 and 0.17 for predicting no change"}}, "limits": "The atoms are at rest and the interfaces abrupt. Each layer is taken as coherent and uniform, whether or not it could be grown so. This method's gaps are mostly too small, by up to about 0.3 eV in cubic III–V compounds, 0.5 in cubic II–VI ones and 0.9 in ZnO, so it can close a narrow gap that is really open. On this polar face the layers' polarisation gives them fields. The barriers are the steps at the interfaces, without those. An alloy's small cell can split its top valence bands without any strain, which lifts its valence edge. The small cell also mixes the valleys, so the conduction edge can lie 0.3 eV above the cell's lowest level, and is then uncertain by about 0.1. The line-up is the mean over two cuts of the alloy's cell, of which the first is shown.", "definition": "A barrier is the step in energy that a carrier meets in passing from the first layer into the second, as the mean of the superlattice's two interfaces. For electrons it is the second layer's conduction edge less the first's, and for holes the first layer's valence edge less the second's.", "barriers_eV": {"HSE06": {"electrons": -0.404, "holes": -0.302}, "HSE06 with spin–orbit coupling": {"electrons": -0.404, "holes": -0.303}}, "alignment_as_calculated": "of type I, with both carriers in the second layer, though its smaller barrier is near enough to zero for the method's error to change the type", "fields_along_0001_in_the_superlattices_layers_MV_per_cm": [3.4, -2.7], "first_layer": {"material": "In0.125Al0.875N", "cell": "one special quasirandom structure of 32 atoms", "unstrained_a_by_Vegards_law_A": 3.157, "mean_strain_in_plane_percent": 2.25, "strain_along_growth_axis_percent": -1.27, "mean_tensile_stress_in_plane_GPa": 9.3, "mean_bond_lengths_A": {"Al–N": 1.923, "In–N": 2.114}, "band_gap_eV": {"HSE06": 4.151, "HSE06 with spin–orbit coupling": 4.152}, "HSE06_valleys_above_conduction_edge_eV": {"Γ": [0.0], "U": [1.63, 1.62, 1.63], "K": [2.1], "M": [2.22, 2.2, 2.22]}, "r2SCAN_splitting_of_top_two_valence_bands_by_strain_and_the_cells_low_symmetry_eV": 0.191, "structure_before_relaxing": {"cell_A": [[6.456, 0.0, 0.0], [-3.228, 5.591, 0.0], [0.0, 0.0, 9.992]], "symbols": ["In", "N", "Al", "N", "Al", "N", "Al", "N", "Al", "N", "In", "N", "Al", "N", "Al", "N", "Al", "N", "Al", "N", "Al", "N", "Al", "N", "Al", "N", "Al", "N", "Al", "N", "Al", "N"], "positions_A": [[0.0, 1.864, 1.249], [0.0, 1.864, 3.122], [1.614, 0.932, 3.747], [1.614, 0.932, 0.624], [0.0, 1.864, 6.245], [0.0, 1.864, 8.118], [1.614, 0.932, 8.743], [1.614, 0.932, 5.62], [-1.614, 4.659, 1.249], [-1.614, 4.659, 3.122], [0.0, 3.727, 3.747], [0.0, 3.727, 0.624], [-1.614, 4.659, 6.245], [-1.614, 4.659, 8.118], [0.0, 3.727, 8.743], [0.0, 3.727, 5.62], [3.228, 1.864, 1.249], [3.228, 1.864, 3.122], [4.842, 0.932, 3.747], [4.842, 0.932, 0.624], [3.228, 1.864, 6.245], [3.228, 1.864, 8.118], [4.842, 0.932, 8.743], [4.842, 0.932, 5.62], [1.614, 4.659, 1.249], [1.614, 4.659, 3.122], [3.228, 3.727, 3.747], [3.228, 3.727, 0.624], [1.614, 4.659, 6.245], [1.614, 4.659, 8.118], [3.228, 3.727, 8.743], [3.228, 3.727, 5.62]]}, "structure_after_relaxing": {"cell_A": [[6.456, 0.0, 0.0], [-3.228, 5.591, 0.0], [0.0, 0.0, 9.997]], "symbols": ["In", "N", "Al", "N", "Al", "N", "Al", "N", "Al", "N", "In", "N", "Al", "N", "Al", "N", "Al", "N", "Al", "N", "Al", "N", "Al", "N", "Al", "N", "Al", "N", "Al", "N", "Al", "N"], "positions_A": [[-0.0, 1.847, 1.171], [-0.0, 1.72, 3.304], [1.617, 0.917, 3.767], [1.757, 0.868, 0.563], [-0.0, 1.837, 6.267], [-0.0, 1.846, 8.188], [1.643, 0.923, 8.682], [1.625, 0.913, 5.688], [-1.621, 4.681, 1.166], [-1.744, 4.746, 3.072], [0.0, 3.767, 3.75], [0.0, 3.879, 0.586], [-1.636, 4.656, 6.276], [-1.64, 4.657, 8.162], [-0.0, 3.75, 8.668], [-0.0, 3.726, 5.89], [3.228, 1.851, 1.213], [3.228, 1.861, 3.162], [4.839, 0.917, 3.767], [4.699, 0.868, 0.563], [3.228, 1.867, 6.214], [3.228, 1.877, 8.111], [4.813, 0.923, 8.682], [4.831, 0.913, 5.688], [1.621, 4.681, 1.166], [1.744, 4.746, 3.072], [3.228, 3.748, 3.699], [3.228, 3.714, 0.634], [1.636, 4.656, 6.276], [1.64, 4.657, 8.162], [3.228, 3.716, 8.721], [3.228, 3.729, 5.633]]}}, "second_layer": {"material": "Al0.25Ga0.75N", "cell": "one special quasirandom structure of 32 atoms", "unstrained_a_by_Vegards_law_A": 3.162, "mean_strain_in_plane_percent": 2.09, "strain_along_growth_axis_percent": -0.91, "mean_tensile_stress_in_plane_GPa": 9.1, "mean_bond_lengths_A": {"Al–N": 1.916, "Ga–N": 1.967}, "band_gap_eV": {"HSE06": 3.445, "HSE06 with spin–orbit coupling": 3.445}, "HSE06_valleys_above_conduction_edge_eV": {"Γ": [0.0], "U": [2.03, 2.02, 2.02], "M": [2.61, 2.59, 2.59], "K": [2.95]}, "r2SCAN_splitting_of_top_two_valence_bands_by_strain_and_the_cells_low_symmetry_eV": 0.164, "structure_before_relaxing": {"cell_A": [[6.456, 0.0, 0.0], [-3.228, 5.591, 0.0], [0.0, 0.0, 10.13]], "symbols": ["Al", "N", "Ga", "N", "Ga", "N", "Ga", "N", "Ga", "N", "Al", "N", "Ga", "N", "Ga", "N", "Ga", "N", "Ga", "N", "Al", "N", "Ga", "N", "Ga", "N", "Ga", "N", "Al", "N", "Ga", "N"], "positions_A": [[0.0, 1.864, 1.266], [0.0, 1.864, 3.166], [1.614, 0.932, 3.799], [1.614, 0.932, 0.633], [0.0, 1.864, 6.331], [0.0, 1.864, 8.23], [1.614, 0.932, 8.863], [1.614, 0.932, 5.698], [-1.614, 4.659, 1.266], [-1.614, 4.659, 3.166], [0.0, 3.727, 3.799], [0.0, 3.727, 0.633], [-1.614, 4.659, 6.331], [-1.614, 4.659, 8.23], [0.0, 3.727, 8.863], [0.0, 3.727, 5.698], [3.228, 1.864, 1.266], [3.228, 1.864, 3.166], [4.842, 0.932, 3.799], [4.842, 0.932, 0.633], [3.228, 1.864, 6.331], [3.228, 1.864, 8.23], [4.842, 0.932, 8.863], [4.842, 0.932, 5.698], [1.614, 4.659, 1.266], [1.614, 4.659, 3.166], [3.228, 3.727, 3.799], [3.228, 3.727, 0.633], [1.614, 4.659, 6.331], [1.614, 4.659, 8.23], [3.228, 3.727, 8.863], [3.228, 3.727, 5.698]]}, "structure_after_relaxing": {"cell_A": [[6.456, 0.0, 0.0], [-3.228, 5.591, 0.0], [0.0, 0.0, 10.162]], "symbols": ["Al", "N", "Ga", "N", "Ga", "N", "Ga", "N", "Ga", "N", "Al", "N", "Ga", "N", "Ga", "N", "Ga", "N", "Ga", "N", "Al", "N", "Ga", "N", "Ga", "N", "Ga", "N", "Al", "N", "Ga", "N"], "positions_A": [[-0.002, 1.865, 1.261], [-0.004, 1.905, 3.17], [1.61, 0.936, 3.792], [1.577, 0.952, 0.677], [0.0, 1.87, 6.322], [-0.0, 1.866, 8.27], [1.616, 0.936, 8.874], [1.649, 0.954, 5.747], [-1.613, 4.657, 1.259], [-1.582, 4.637, 3.223], [0.002, 3.723, 3.793], [0.002, 3.686, 0.672], [-1.606, 4.658, 6.321], [-1.609, 4.66, 8.276], [0.006, 3.727, 8.876], [0.037, 3.746, 5.693], [3.23, 1.864, 1.25], [3.23, 1.866, 3.198], [4.845, 0.933, 3.802], [4.879, 0.949, 0.668], [3.23, 1.863, 6.33], [3.228, 1.86, 8.23], [4.84, 0.928, 8.864], [4.808, 0.913, 5.766], [1.612, 4.659, 1.261], [1.58, 4.64, 3.219], [3.225, 3.727, 3.812], [3.225, 3.729, 0.646], [1.609, 4.658, 6.317], [1.608, 4.659, 8.22], [3.221, 3.726, 8.851], [3.193, 3.706, 5.775]]}}, "superlattice_before_relaxing": {"cell_A": [[6.456, 0.0, 0.0], [-3.228, 5.591, 0.0], [0.0, 0.0, 30.239]], "symbols": ["In", "N", "Al", "N", "Al", "N", "Al", "N", "Al", "N", "In", "N", "Al", "N", "Al", "N", "Al", "N", "Al", "N", "Al", "N", "Al", "N", "Al", "N", "Al", "N", "Al", "N", "Al", "N", "In", "N", "Al", "N", "Al", "N", "In", "N", "Al", "N", "Al", "N", "Al", "N", "Al", "N", "Al", "N", "Ga", "N", "Ga", "N", "Ga", "N", "Ga", "N", "Al", "N", "Ga", "N", "Ga", "N", "Ga", "N", "Ga", "N", "Al", "N", "Ga", "N", "Ga", "N", "Ga", "N", "Al", "N", "Ga", "N", "Al", "N", "Ga", "N", "Ga", "N", "Al", "N", "Ga", "N", "Ga", "N", "Ga", "N", "Ga", "N"], "positions_A": [[-0.0, 1.847, 1.171], [-0.0, 1.72, 3.304], [1.617, 0.917, 3.767], [1.757, 0.868, 0.563], [-0.0, 1.837, 6.267], [-0.0, 1.846, 8.188], [1.643, 0.923, 8.682], [1.625, 0.913, 5.688], [-1.621, 4.681, 1.166], [-1.744, 4.746, 3.072], [0.0, 3.767, 3.75], [-0.0, 3.879, 0.586], [-1.636, 4.656, 6.276], [-1.64, 4.657, 8.162], [-0.0, 3.75, 8.668], [-0.0, 3.726, 5.89], [3.228, 1.851, 1.213], [3.228, 1.861, 3.162], [4.839, 0.917, 3.767], [4.699, 0.868, 0.563], [3.228, 1.867, 6.214], [3.228, 1.877, 8.111], [4.813, 0.923, 8.682], [4.831, 0.913, 5.688], [1.621, 4.681, 1.166], [1.744, 4.746, 3.072], [3.228, 3.748, 3.699], [3.228, 3.714, 0.634], [1.636, 4.656, 6.276], [1.64, 4.657, 8.162], [3.228, 3.716, 8.721], [3.228, 3.729, 5.633], [-0.0, 1.847, 11.168], [-0.0, 1.72, 13.301], [1.617, 0.917, 13.764], [1.757, 0.868, 10.56], [-1.621, 4.681, 11.163], [-1.744, 4.746, 13.07], [0.0, 3.767, 13.747], [-0.0, 3.879, 10.584], [3.228, 1.851, 11.21], [3.228, 1.861, 13.16], [4.839, 0.917, 13.764], [4.699, 0.868, 10.56], [1.621, 4.681, 11.163], [1.744, 4.746, 13.07], [3.228, 3.748, 13.696], [3.228, 3.714, 10.632], [-0.002, 1.865, 16.257], [-0.004, 1.905, 18.166], [1.61, 0.936, 18.788], [1.577, 0.952, 15.673], [0.0, 1.87, 21.318], [-0.0, 1.866, 23.266], [1.616, 0.936, 23.87], [1.649, 0.954, 20.743], [-1.613, 4.657, 16.256], [-1.582, 4.637, 18.219], [0.002, 3.723, 18.789], [0.002, 3.686, 15.668], [-1.606, 4.658, 21.317], [-1.609, 4.66, 23.272], [0.006, 3.727, 23.872], [0.037, 3.746, 20.689], [3.23, 1.864, 16.246], [3.23, 1.866, 18.194], [4.845, 0.933, 18.798], [4.879, 0.949, 15.664], [3.23, 1.863, 21.326], [3.228, 1.86, 23.226], [4.84, 0.928, 23.86], [4.808, 0.913, 20.762], [1.612, 4.659, 16.257], [1.58, 4.64, 18.215], [3.225, 3.727, 18.808], [3.225, 3.729, 15.642], [1.609, 4.658, 21.313], [1.608, 4.659, 23.216], [3.221, 3.726, 23.847], [3.193, 3.706, 20.771], [-0.002, 1.865, 26.42], [-0.004, 1.905, 28.328], [1.61, 0.936, 28.95], [1.577, 0.952, 25.835], [-1.613, 4.657, 26.418], [-1.582, 4.637, 28.382], [0.002, 3.723, 28.951], [0.002, 3.686, 25.83], [3.23, 1.864, 26.408], [3.23, 1.866, 28.356], [4.845, 0.933, 28.96], [4.879, 0.949, 25.826], [1.612, 4.659, 26.42], [1.58, 4.64, 28.377], [3.225, 3.727, 28.97], [3.225, 3.729, 25.804]]}, "superlattice_after_relaxing": {"cell_A": [[6.456, 0.0, 0.0], [-3.228, 5.591, 0.0], [0.0, 0.0, 30.239]], "symbols": ["In", "N", "Al", "N", "Al", "N", "Al", "N", "Al", "N", "In", "N", "Al", "N", "Al", "N", "Al", "N", "Al", "N", "Al", "N", "Al", "N", "Al", "N", "Al", "N", "Al", "N", "Al", "N", "In", "N", "Al", "N", "Al", "N", "In", "N", "Al", "N", "Al", "N", "Al", "N", "Al", "N", "Al", "N", "Ga", "N", "Ga", "N", "Ga", "N", "Ga", "N", "Al", "N", "Ga", "N", "Ga", "N", "Ga", "N", "Ga", "N", "Al", "N", "Ga", "N", "Ga", "N", "Ga", "N", "Al", "N", "Ga", "N", "Al", "N", "Ga", "N", "Ga", "N", "Al", "N", "Ga", "N", "Ga", "N", "Ga", "N", "Ga", "N"], "positions_A": [[0.001, 1.856, 1.198], [0.0, 1.723, 3.32], [1.617, 0.919, 3.784], [1.753, 0.87, 0.601], [-0.0, 1.838, 6.278], [0.0, 1.85, 8.185], [1.643, 0.926, 8.683], [1.625, 0.916, 5.693], [-1.619, 4.683, 1.193], [-1.742, 4.748, 3.088], [-0.0, 3.769, 3.773], [-0.0, 3.884, 0.588], [-1.636, 4.659, 6.286], [-1.641, 4.661, 8.16], [0.0, 3.755, 8.669], [0.0, 3.728, 5.899], [3.228, 1.856, 1.238], [3.228, 1.864, 3.175], [4.839, 0.919, 3.783], [4.703, 0.871, 0.602], [3.228, 1.87, 6.224], [3.228, 1.882, 8.11], [4.813, 0.926, 8.683], [4.831, 0.916, 5.693], [1.619, 4.683, 1.193], [1.741, 4.747, 3.088], [3.228, 3.751, 3.717], [3.228, 3.723, 0.677], [1.636, 4.659, 6.285], [1.641, 4.661, 8.16], [3.228, 3.72, 8.725], [3.228, 3.732, 5.639], [0.0, 1.852, 11.154], [0.0, 1.723, 13.27], [1.613, 0.921, 13.745], [1.759, 0.871, 10.55], [-1.62, 4.685, 11.157], [-1.742, 4.749, 13.053], [-0.0, 3.768, 13.736], [-0.0, 3.884, 10.571], [3.228, 1.852, 11.204], [3.228, 1.863, 13.141], [4.843, 0.921, 13.743], [4.698, 0.871, 10.55], [1.62, 4.685, 11.157], [1.742, 4.748, 13.053], [3.228, 3.75, 13.673], [3.228, 3.717, 10.624], [-0.002, 1.836, 16.276], [-0.003, 1.877, 18.188], [1.612, 0.931, 18.804], [1.588, 0.935, 15.657], [-0.001, 1.866, 21.309], [-0.001, 1.863, 23.259], [1.612, 0.933, 23.854], [1.652, 0.951, 20.757], [-1.635, 4.659, 16.302], [-1.597, 4.634, 18.258], [0.002, 3.71, 18.773], [-0.001, 3.685, 15.857], [-1.602, 4.651, 21.308], [-1.606, 4.657, 23.265], [0.006, 3.722, 23.855], [0.037, 3.738, 20.683], [3.229, 1.864, 16.238], [3.229, 1.862, 18.197], [4.842, 0.928, 18.811], [4.868, 0.936, 15.653], [3.23, 1.856, 21.332], [3.228, 1.855, 23.229], [4.844, 0.925, 23.846], [4.804, 0.909, 20.774], [1.634, 4.66, 16.298], [1.595, 4.637, 18.249], [3.224, 3.716, 18.833], [3.228, 3.73, 15.594], [1.605, 4.652, 21.306], [1.605, 4.657, 23.209], [3.221, 3.725, 23.821], [3.193, 3.697, 20.791], [-0.0, 1.869, 26.408], [-0.001, 1.913, 28.333], [1.636, 0.928, 28.898], [1.573, 0.953, 25.821], [-1.615, 4.654, 26.381], [-1.586, 4.635, 28.341], [-0.0, 3.753, 28.922], [0.003, 3.684, 25.815], [3.229, 1.869, 26.365], [3.229, 1.88, 28.305], [4.82, 0.929, 28.9], [4.883, 0.95, 25.816], [1.615, 4.655, 26.388], [1.586, 4.636, 28.344], [3.229, 3.726, 28.941], [3.225, 3.732, 25.776]]}, "run_times": ["r²SCAN+rVV10 relaxation of a strained layer in VASP, 2 runs (32 atoms): 864 to 1,101 s each on 16 vCPUs (AMD EPYC, Intel Xeon).", "r²SCAN and HSE06 levels of a strained layer in VASP, 2 runs (32 atoms): 942 to 3,614 s each on 16 vCPUs (AMD EPYC, Intel Xeon).", "r²SCAN levels of a strained layer, without and with spin–orbit coupling, in VASP, 2 runs (32 atoms): 377 to 772 s each on 16 vCPUs (Intel Xeon).", "r²SCAN relaxation of the superlattice in VASP, 2 runs (96 atoms): 2,093 to 3,227 s each on 60 vCPUs (Intel Xeon)."]}